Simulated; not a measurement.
{"formula": "Sr2P2S6·10H2O", "space_group": "P-1", "property": "orbital make-up of the electronic states", "method": {"name": "r²SCAN+rVV10, with Löwdin's projections of the states", "program": "our DFT code", "known_error": "In our tests on 61 crystals, our DFT code and VASP agreed within 0.05 eV on a centre and 1 point on a share nine times in ten, but another choice of orbitals often changes a share by 10 to 60% of itself, and typically moves a centre by 0.1 eV, or by 0.3 for an early metal's d and 0.7 for a metal's p."}, "notes": ["Our DFT code projects the states on free atoms' orbitals, made orthogonal by Löwdin's method, and our own script averages over energy, so counts and shares are approximate.", "A shell's centre is the mean energy of the middle 80% of its filled states, over all its element's atoms, and its marks are the means around their 10% and 90% points. Its count includes its share of the bonds, so a formally empty shell has one too.", "What a shell has below the lowest energy that is counted, as in the 2s bands of N, O and F, is left out, so its count can be short.", "Energies are from the valence-band top, and states are counted down to −12 eV. A shell may have gaps between its marks, so its centre is a mean and needn't be a level. Weight in a distant band can pull a mark far out, and the centre too.", "The shares of the highest filled and the lowest empty state are means over any states that are degenerate with them. Those within 0.3 eV can differ, since a flatter band nearby can outweigh that state.", "The empty d shell of Sr is projected on for the shares, and not for the counts.", "The d shell of Sr is wide enough to take in part of the neighbours' states, so its weight in the filled states can be too high.", "The remaining notes are on the crystal's structure and ground state.", "The gap in r²SCAN+rVV10 is typically 20 to 30% too narrow, by our tests."], "caution": "Some of these results are doubtful; see the notes after them.", "values": {"filled_shells": {"H 1s": {"electrons_per_atom": 0.4, "centre_eV": -7.81, "lower_mark_eV": -8.8, "upper_mark_eV": -4.3}, "P 3p": {"electrons_per_atom": 2.2, "centre_eV": -4.51, "lower_mark_eV": -8.4, "upper_mark_eV": -2.1}, "O 2p": {"electrons_per_atom": 5.0, "centre_eV": -4.99, "lower_mark_eV": -8.5, "upper_mark_eV": -2.5}, "S 3p": {"electrons_per_atom": 4.7, "centre_eV": -1.53, "lower_mark_eV": -4.8, "upper_mark_eV": -0.2}}, "shares_within_0.3_eV_of_the_valence_band_top_percent": {"S 3p": 90, "O 2p": 4, "Sr 4d": 1, "H 1s": 1, "P 3p": 1, "the rest": 2}, "shares_within_0.3_eV_of_the_conduction_band_bottom_percent": {"S 3p": 38, "P 3p": 11, "H 1s": 4, "O 2p": 1, "Sr 4d": 1, "the rest": 45}, "shares_of_the_highest_filled_state_percent": {"S 3p": 92, "O 2p": 5, "H 1s": 1, "Sr 4d": 1, "the rest": 1}, "shares_of_the_lowest_empty_state_percent": {"S 3p": 38, "P 3p": 10, "H 1s": 4, "O 2p": 1, "the rest": 46}}, "structure": {"cell": {"a": 8.24, "b": 9.047, "c": 12.604, "alpha": 91.49, "beta": 100.78, "gamma": 92.48}, "sites": [["Sr", "2i", 0.0056, -0.0012, 0.3249], ["Sr", "2i", 0.4734, 0.4865, 0.8187], ["H", "2i", 0.019, 0.7582, 0.4955], ["H", "2i", 0.0542, 0.2771, 0.1913], ["H", "2i", 0.0773, 0.2649, 0.8341], ["H", "2i", 0.1065, 0.3539, 0.7335], ["H", "2i", 0.097, 0.6032, 0.7174], ["H", "2i", 0.1642, 0.3181, 0.3028], ["H", "2i", 0.1714, 0.2174, 0.5344], ["H", "2i", 0.1597, 0.6196, 0.1493], ["H", "2i", 0.1877, 0.5395, 0.6298], ["H", "2i", 0.2149, 0.5888, 0.272], ["H", "2i", 0.2222, 0.5826, 0.9747], ["H", "2i", 0.2666, 0.4198, 0.9972], ["H", "2i", 0.29, 0.9591, 0.5615], ["H", "2i", 0.3391, 0.8588, 0.6577], ["H", "2i", 0.3804, 0.9047, 0.4014], ["H", "2i", 0.3708, 0.0763, 0.4108], ["H", "2i", 0.3709, 0.18, 0.1159], ["H", "2i", 0.3785, 0.1523, 0.8778], ["H", "2i", 0.4363, 0.8345, 0.1308], ["H", "2i", 0.529, 0.764, 0.9697], ["P", "2i", 0.1053, 0.9223, 0.0103], ["P", "2i", 0.4553, 0.6153, 0.4971], ["O", "2i", 0.0557, 0.274, 0.2692], ["O", "2i", 0.0627, 0.1656, 0.5103], ["O", "2i", 0.0923, 0.2535, 0.7592], ["O", "2i", 0.1798, 0.5315, 0.7064], ["O", "2i", 0.2306, 0.559, 0.1998], ["O", "2i", 0.2639, 0.9361, 0.6321], ["O", "2i", 0.3123, 0.9829, 0.4225], ["O", "2i", 0.312, 0.5141, 0.977], ["O", "2i", 0.428, 0.2679, 0.0939], ["O", "2i", 0.4728, 0.2246, 0.8852], ["S", "2i", 0.0027, 0.2868, 0.0008], ["S", "2i", 0.2057, 0.5888, 0.4579], ["S", "2i", 0.2316, 0.9469, 0.8901], ["S", "2i", 0.2392, 0.9728, 0.1597], ["S", "2i", 0.442, 0.2777, 0.6147], ["S", "2i", 0.4565, 0.2948, 0.3524]], "relaxed_in": "r²SCAN+rVV10", "starting_structure": "a measured one from the Crystallography Open Database"}, "ground_state": {"method": "r²SCAN+rVV10", "program": "our DFT code", "energy_above_hull_meV_per_atom": 25, "magnetic_order": "none"}, "notes_on_the_results": {"notes": ["The rest of the states lies in shells that aren't named, such as most elements' outer s, or in no orbital, as between the atoms. At the conduction-band bottom it is so large that the named shells are a poor description. Most metals' empty p shells aren't projected on, so their neighbours' counts and shares take in part of that weight."]}, "run_times": {"this_property": ["Our DFT code, r²SCAN+rVV10 single point with density of states, 2 runs (80 atoms, 3×3×3 k-mesh, 210-point k-mesh for the density of states): 3.1 to 5.0 min each on 16 vCPUs (AMD EPYC).", "Of these, the runs added for the analysis of the shells (methods run: r²SCAN+rVV10) used 79 vCPU-minutes.", "Of these, the runs added for the analysis of the band edges (methods run: r²SCAN+rVV10) used 50 vCPU-minutes.", "A calculation may also rest on runs that weren't added for it."]}}